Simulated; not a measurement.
{"formula": "HfNb2C3", "space_group": "P-3m1", "property": "surface energy and work function", "of": {"face": "(0 0 0 1)", "termination": "half a plane of Hf, with C at 1.35 Å beneath it as cut"}, "method": {"name": "r²SCAN on a slab", "program": "dft", "known_error": "In our r²SCAN tests, work functions were 0.2 eV too low on average and up to 0.7 (37 faces of 16 crystals), and five elements' mean surface energies within 21% of measurement; compounds' are untested."}, "notes": ["The surface stress is rough: in our test on one face of a metal, it went from 0.8 to 1.9 N/m with the mesh and the thickness.", "The cut leaves half of one plane on each side, and a face that ends in a whole plane can have very different values.", "The cut breaks 33.7 Hf–C (2.29 Å), 33.7 Hf–Nb (3.25 Å) and 22.5 Hf–Hf (3.21 Å) bonds per nm², for the two new faces together.", "The slab is bare and stoichiometric. A learned potential (PET-OMat) chose its cut and starting positions, from which r²SCAN relaxed it. A reconstruction may have been missed, and no other thickness was tried.", "The values leave out spin–orbit coupling."], "values": {"surface_energy_J_per_m2": 3.91, "work_function_eV": 3.47, "tensile_surface_stress_averaged_over_directions_N_per_m": 1.3, "outer_atoms_move_out_from_slab_middle_A": {"Hf": -0.25}}, "structure": {"cell": {"a": 3.206, "c": 7.841}, "sites": [["Hf", "1a", 0, 0, 0], ["Nb", "2d", "1/3", "2/3", 0.3399], ["C", "1b", 0, 0, 0.5], ["C", "2d", "1/3", "2/3", 0.828]], "relaxed_in": "r²SCAN", "starting_structure": "a calculated one from the Open Quantum Materials Database", "slab": {"atoms": 24, "thickness_A": 15.7, "surface_cell": {"a": 3.21, "b": 5.55, "gamma": 90.0}}}, "ground_state": {"method": "r²SCAN", "program": "dft", "energy_above_hull_meV_per_atom": 0, "magnetic_order": "none"}, "run_times": {"this_property": ["The learned potential PET-OMat, first guess at the structure, which DFT may not use (6 atoms): 9 s on 4 vCPUs (AMD EPYC).", "The learned potential PET-OMat, screening and relaxations of candidate slabs, 3 runs (at most 112 atoms): from 38 s (1 face) to 2.4 min (14 faces) on 16 vCPUs (AMD EPYC), summing to 3.7 min.", "r²SCAN relaxation in a fixed cell (30 atoms, 48 k-points, cell with vacuum, 8 steps): 29 s on 16 vCPUs (AMD EPYC).", "r²SCAN single point, 2 runs: 49 s (6 atoms, 2,958 k-points) and 90 s (30 atoms, 102 k-points, cell with vacuum) on 4 vCPUs (Intel Xeon 6975P-C).", "r²SCAN relaxation in a fixed cell, 4 runs (cell with vacuum): from 27 s (24 atoms, 84 k-points, 5 steps) to 2.8 min (60 atoms, 30 k-points, 7 steps) on 16 vCPUs (AMD EPYC), summing to 6.6 min.", "r²SCAN single point, 6 runs: from 29 s (24 atoms, 170 k-points, cell with vacuum) to 2.3 min (60 atoms, 63 k-points, cell with vacuum) on 16 vCPUs (AMD EPYC), summing to 6.2 min.", "r²SCAN single point (6 atoms, 2,975 k-points): 83 s on 4 vCPUs (AMD EPYC).", "Together these used 4.8 vCPU-hours.", "These runs were for 5 cuts of its faces together."]}}